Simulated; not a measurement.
{"formula": "BaBi2O6", "space_group": "P-31m", "property": "doping limits", "method": {"name": "r²SCAN supercells of the charged native defects, at one k-point, corrected for their size, and set against HSE06's band edges", "program": "VASP 6.6.1, with our DFT code for the band edges and the permittivity, and pydefect 0.10.1 for the correction", "known_error": "Where two crystals' limits differed by 0.75 eV or more, the one with the lower value had reached the higher measured carrier density in 26 of 26 p-type pairs, mostly against three oxides, and 36 of 47 n-type ones, and in wide gaps the limits can be too hopeful by 0.7 eV or more."}, "notes": ["The limits are from vacancies of Ba, Bi and O; interstitial Ba, Bi and O; the antisites O on Ba, O on Bi, Ba on O, Bi on O, Bi on Ba and Ba on Bi. Net charges are in brackets, with any spin. With its electrons paired, each is taken at its usual charges, or, if it has none, at growing charges of both signs, up to one that is too great for it, and beyond 4 only as far as its ions' full charges lead. Unpaired electrons are tried where one of those states has a level for them. A listed state needn't be the defect's stable one anywhere in the gap, and at a high charge may include carriers that the host traps beside it. The supercell has 54 atoms, and its images lie 9.7 Å apart. There, at one mean-value k-point, away from Γ, VASP relaxed 78 defect structures with PBEsol, and then, with r²SCAN, each defect's best at each charge that it held. A relaxation stops, often at its first step in the second functional, once it is predicted to gain under 4 meV more in the first or 8 meV in the second, and that gain is counted. One that runs out of steps may have up to 50 meV left. The size correction (after Kumagai and Oba) uses a static permittivity of 8.3 to 13.0 by axis.", "A limit is the Fermi level at which the first of these native defects costs nothing, and says nothing of whether a dopant dissolves or is shallow.", "The remaining notes are on the crystal's structure and ground state.", "The gap in r²SCAN is typically 20 to 30% too narrow, by our tests."], "caution": "The crystal's structure or ground state is in some doubt; see the notes after the results.", "values": {"host_band_gap_eV": 2.82, "p_type_limit_above_valence_band_eV": 1.43, "n_type_limit_below_conduction_band_eV": -1.04, "growth_for_these_limits": "the one that needs the least gas"}, "structure": {"cell": {"a": 5.606, "c": 5.779}, "sites": [["Ba", "1a", 0, 0, 0], ["Bi", "2d", "1/3", "2/3", 0.5], ["O", "6k", 0.3805, 0, 0.295]], "relaxed_in": "r²SCAN", "starting_structure": "a calculated one, made by putting other elements into a structure from the Materials Project or the Crystallography Open Database and relaxing it with the learned potential PET-OMat"}, "ground_state": {"method": "r²SCAN", "program": "our DFT code", "energy_above_hull_meV_per_atom": 0, "magnetic_order": "none"}, "notes_on_the_results": {"notes": ["Aligned by the mean electrostatic potential, HSE06's valence-band top lies 0.74 eV below r²SCAN's, and its conduction-band bottom 0.20 eV above r²SCAN's, whose gap is 1.87 eV with the supercell's settings. These values leave out spin–orbit coupling, which widens the ground state's gap by 0.03 eV. The chemical potentials are bounded by the crystal's competing phases, calculated in our DFT code with r²SCAN at 0 K, and by O₂ at 1000 K and 1 bar, with free energies from CODATA and the NIST-JANAF tables. Any lower form of its own formula is ignored.", "p-type limit: 1.43 eV, counted from the valence-band top into the gap. With the Fermi level there, interstitial Bi (3+) costs nothing. This is with chemical potentials, counted from the elements at 0 K, of −6.51 eV for Ba, −3.02 eV for Bi and −0.15 eV for O, in equilibrium with solid Ba₂Bi₂O₇ (structure by analogy) and solid Bi₄O₇ from the Materials Project. By these energies the crystal can't form from O₂ at 1000 K and 1 bar (−1.10 eV for O), so the growth that needs the least of that gas is taken, whether or not it is the best. For p-type doping it is usually the worst. The limit depends on how stable solid Ba₂Bi₂O₇ really is, for which only a predicted structure was used.", "In that growth, with the Fermi level at the valence-band top, the formation energies, in the order in which the donors would pin it, are −4.30 eV for interstitial Bi (3+), −4.74 eV for interstitial Bi (4+, spin 1/2), −5.79 eV for interstitial Bi (5+), −2.14 eV for interstitial Ba (2+), −4.20 eV for Bi on O (4+, spin 1/2), −1.02 eV for Bi on Ba (+), −1.93 eV for the O vacancy (2+), −3.28 eV for Bi on O (5+), −0.89 eV for Bi on Ba (2+, spin 1/2), −0.57 eV for Bi on Ba (3+), −0.17 eV for the O vacancy (+, spin 1/2), 1.08 eV for O on Ba (5+, spin 1/2), 1.45 eV for O on Ba (4+, spin 1), 1.24 eV for O on Bi (3+, spin 1), 1.37 eV for O on Ba (3+, spin 1/2), 1.71 eV for O on Bi (2+, spin 3/2), 2.62 eV for O on Ba (2+), 2.87 eV for O on Bi (+, spin 1) and 4.76 eV for O on Ba (+, spin 1/2). Where a defect costs more at a greater charge, by these energies it never takes that charge with the Fermi level in the gap. For a lower form of O on Ba (2+), a lower form of O on Bi (3+, spin 1), Ba on O (2+), Ba on O (4+), Bi on O (+) and Bi on O (3+) there is only a rough estimate from PBEsol, by which each would pin the Fermi level later. Interstitial Bi (3+) has 6 O at 2.36 Å.", "n-type limit: −1.04 eV, counted from the conduction-band bottom into the gap, and so inside the band. Only with the Fermi level there would interstitial O (2−) cost nothing. This is in the same growth. The limit depends on how stable solid Ba₂Bi₂O₇ really is, for which only a predicted structure was used.", "In that growth, with the Fermi level at the conduction-band bottom, the formation energies, in the order in which the acceptors would pin it, are 2.07 eV for interstitial O (2−), 2.63 eV for the Ba vacancy (2−), 5.71 eV for O on Ba (4−), 4.39 eV for O on Ba (3−, spin 1/2), 7.69 eV for the Bi vacancy (5−), 5.06 eV for Ba on Bi (3−), 6.99 eV for the Bi vacancy (4−, spin 1/2), 5.55 eV for O on Bi (3−), 1.89 eV for interstitial O (−, spin 1/2), 4.33 eV for O on Ba (2−), 5.01 eV for Ba on Bi (2−, spin 1/2), 5.11 eV for O on Bi (2−, spin 1/2), 4.01 eV for O on Ba (−, spin 1/2), 4.59 eV for Bi on O (−), 5.09 eV for the Ba vacancy (−, spin 1/2) and 5.43 eV for O on Bi (−). Where a defect costs more at a greater charge, by these energies it never takes that charge with the Fermi level in the gap. Interstitial O (2−) has 2 Bi at 2.21 Å, 3 O at 2.48 to 2.62 Å and 2 Ba at 2.75 to 2.80 Å, and one O atom has moved 0.9 Å away from it.", "HSE06 often falls short in a gap this wide. DD-RSH-CAM, a hybrid whose exact exchange follows the crystal's screening in r²SCAN, puts the band edges 4.2 eV apart, by our DFT code and without spin–orbit coupling. In oxides that is often 0.5 eV or more too wide. With its edges in place of HSE06's, the same defects would give a p-type limit of 2.48 eV. In our tests on four oxides and nitrides, published n-type limits lay within about 0.2 eV of DD-RSH-CAM's, and three p-type ones between the two hybrids'.", "O on Bi (4+), Bi on O (7+) and Bi on O (6+) are left out, since each doesn't hold that charge here, and takes electrons from the valence band or from distant atoms. O on Bi (5−), O on Bi (4−), Ba on O (2−) and Bi on O (3−) are left out, since each doesn't hold that charge here, and gives electrons to the conduction band or to distant atoms. Whether a defect holds a charge was tested only in PBEsol or r²SCAN, so a state that is left out might be held with the Fermi level between r²SCAN's band edge and HSE06's. The n-type limit lies beyond r²SCAN's own band edge, so such a state could pin the Fermi level sooner. A hole or an electron in a wide orbital that is made of a band's own states is taken to move with that band's edge from r²SCAN to HSE06. The formation energies above include that change, which is 1.48 eV for Bi on Ba (3+), 0.74 eV for Bi on Ba (2+, spin 1/2), 0.74 eV for the Ba vacancy (−, spin 1/2) and 0.41 eV for O on Ba (4−). Far inside a band, a charge state that wasn't calculated can form first. So may one that the defect doesn't hold at the band's edge. Such a limit can therefore be too hopeful, by up to about 1 eV.", "The remaining notes are on the crystal's structure and ground state.", "Learned potentials relaxed some other structures of this formula and put them higher, and DFT didn't calculate them, so one may still be lower."]}, "run_times": {"this_property": ["Our DFT code, HSE06 single point with band energies (9 atoms, 4×4×4 k-mesh, bands at 2 k-points): 25 s on 16 vCPUs (AMD EPYC).", "Our DFT code, r²SCAN single point with band energies (9 atoms, 5×5×5 k-mesh, bands at 4 k-points): 10 s on 4 vCPUs (AMD EPYC).", "Our DFT code, r²SCAN DFPT Γ-point phonons, permittivity and Born charges with their ground state (9 atoms, 5×5×5 k-mesh, further k-points of its own for the field's response): 27 s on 16 vCPUs (AMD EPYC).", "pydefect, finite-size charge corrections, 119 runs: 2 to 3 s each on 4 vCPUs, summing to 4.2 min.", "Our DFT code, r²SCAN DFPT permittivity and Born charges with their ground state (9 atoms, 5×5×5 k-mesh, further k-points of its own for the field's response): 10 s on 16 vCPUs (AMD EPYC).", "Our DFT code, RPA@r²SCAN dielectric matrix at one q-point with its ground state (9 atoms, 3 k-points, 656 empty bands, 150 eV screening cutoff): 9 s on 16 vCPUs (AMD EPYC).", "Our DFT code, DD-RSH-CAM single point (9 atoms, 4×4×4 k-mesh): 13 s on 16 vCPUs (AMD EPYC).", "Our DFT code, DD-RSH-CAM's screened stand-in single point with band energies (9 atoms, 4×4×4 k-mesh, bands at 2 k-points): 24 s on 16 vCPUs (AMD EPYC).", "Its runs, timed or not, include those on the perfect crystal, and any on an element, but not those behind its hull of competing phases."]}}